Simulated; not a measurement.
{"formula": "Hf3Ni2Si4", "space_group": "C2/m", "property": "plasma frequency and Fermi velocity", "method": {"name": "r²SCAN", "program": "The DFT code and BoltzTraP2 26.3.1", "known_error": "In our tests on 28 metals, its plasma frequencies missed the measured ones by 13% in the median and were mostly too high, most of all in the magnets Fe and FeSn, at 1.7 and 2.6 times the measured."}, "notes": ["BoltzTraP2 interpolated the bands from 1171 irreducible k-points. The sums over the Fermi surface are at 300 K, without spin–orbit coupling. The plasma frequency is Drude's, unscreened. All electrons are taken to have one mean free path λ, which isn't calculated. Correlations that make electrons heavier are left out."], "structure": {"cell": {"a": 9.555, "b": 3.907, "c": 7.592, "beta": 109.04}, "sites": [["Hf", "2a", 0, 0, 0], ["Hf", "4i", 0.3702, 0, 0.3068], ["Ni", "4i", 0.3331, 0, 0.6699], ["Si", "4i", 0.0957, 0, 0.4173], ["Si", "4i", 0.28, 0, 0.9314]], "relaxed_in": "r²SCAN", "starting_structure": "a calculated one from the Alexandria database"}, "values": {"plasma_frequency_eV": 2.76, "rms_fermi_velocity_1e5_m_per_s": 3.69, "resistivity_times_mean_free_path_1e-16_ohm_m2": 25.7, "lowest_plasma_frequency_eV": 2.47, "highest_plasma_frequency_eV": 3.19, "resistivity_times_mean_free_path_along_best_axis_1e-16_ohm_m2": 19.8, "resistivity_times_mean_free_path_along_worst_axis_1e-16_ohm_m2": 31.1}, "ground_state": {"method": "r²SCAN", "program": "dft", "energy_above_hull_meV_per_atom": 26, "magnetic_order": "none"}, "notes_on_the_results": {"notes": ["The plasma frequency is 3.19 eV at 15° from the normal to the bc plane, 2.56 along b and 2.47 at 15° from c, with a root mean square of 2.76. On their own k-mesh, these sums have 0.32 states per eV and atom at the Fermi level.", "The resistivity times λ is 19.8 × 10⁻¹⁶ Ω m² at 8° from the normal to the bc plane, 29.5 along b and 31.1 at 8° from c, with a harmonic mean of 25.7."]}, "run_times": {"this_property": ["r²SCAN single point with band energies, 5 runs (9 atoms, 384 k-points): from 9 s (bands at 447 k-points) to 27 s (bands at 1,171 k-points) on 16 vCPUs (AMD EPYC), summing to 90 s.", "BoltzTraP2, band interpolation and Boltzmann transport, 3 runs (9 atoms): from 3 s (4 bands, 164 irreducible k-points) to 6 s (5 bands, 1,171 irreducible k-points) on 4 vCPUs (AMD EPYC), summing to 12 s.", "Together these used 25 vCPU-minutes."]}}